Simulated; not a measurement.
{"formula": "Cd3In2Te6", "space_group": "C2", "property": "relaxed structure and formation energy", "method": {"name": "r²SCAN+rVV10", "program": "dft"}, "notes": ["A learned potential took the relaxation's first steps, and DFT finished it. No distortion of lower symmetry was looked for, except any that an order of spins or orbitals brings, so the crystal may be unstable against one.", "The values with spin–orbit coupling rest on a further run, with no atom moved. All the others leave it out.", "The hull is built from a list of measured and predicted phases of these elements, in the same method. Most of those were relaxed by a learned potential and then loosely by DFT, which in a few left the potential's cell as it was.", "A label such as Cd1 counts that element's sites, in the structure's order.", "The formation energy is relative to hcp Cd, fcc In and trigonal Te.", "Our list of phases has no other structure of this formula, so none was compared.", "Without spin–orbit coupling, a narrow gap in r²SCAN+rVV10 of a compound of Sb, Te, Hg or Tl can be too wide as well as too narrow.", "With spin–orbit coupling a gap in r²SCAN+rVV10 is usually too narrow, so it needn't be nearer the real one than the gap without."], "structure": {"cell": {"a": 14.279, "b": 6.322, "c": 9.001, "beta": 108.9}, "sites": [["Cd", "2a", 0, 0, 0], ["Cd", "4c", 0.1595, 0.4584, 0.818], ["In", "4c", 0.1652, 0.4519, 0.34], ["Te", "4c", 0.0028, 0.1846, 0.2816], ["Te", "4c", 0.1515, 0.7415, 0.571], ["Te", "4c", 0.1654, 0.71, 0.0828]], "relaxed_in": "r²SCAN+rVV10", "before_relaxation": {"source": "a calculated one from the Alexandria database", "space_group": "C2", "cell": {"a": 14.539, "b": 6.425, "c": 9.128, "beta": 109.03}, "sites": [["Cd", "2a", 0, 0, 0], ["Cd", "4c", 0.1592, 0.4609, 0.8186], ["In", "4c", 0.1656, 0.4542, 0.3395], ["Te", "4c", 0.0032, 0.189, 0.2807], ["Te", "4c", 0.1522, 0.7424, 0.571], ["Te", "4c", 0.166, 0.7136, 0.083]]}}, "values": {"formation_energy_eV_per_atom": -0.481, "energy_above_hull_meV_per_atom": 8, "cohesive_energy_eV_per_atom": 2.69, "band_gap_eV": 1.11, "gap_is_direct": true, "least_direct_gap_eV": 1.11, "density_g_per_cm3": 5.76, "volume_Å3_per_atom": 34.94, "magnetic_order": "none", "formation_energy_with_spin_orbit_eV_per_atom": -0.475, "band_gap_with_spin_orbit_eV": 0.87, "least_direct_gap_with_spin_orbit_eV": 0.87, "dimensions_of_bonding": 3, "is_polar": true, "nearest_neighbours_Å": {"Cd–Te": 2.78, "In–Te": 2.78}, "neighbours": {"Cd1": "4 Te (2 at 2.78 and 2 at 2.89 Å) [CdTe₄ tetrahedron, angles 101 to 130°]", "Cd2": "4 Te (1 at 2.80, 1 at 2.83 and 2 at 2.84 Å) [CdTe₄ tetrahedron, angles 105 to 114°]", "In": "4 Te at 2.78 to 2.83 Å [InTe₄ tetrahedron, angles 104 to 115°]", "Te1": "1 In at 2.78 Å and 2 Cd at 2.78 and 2.80 Å", "Te2": "2 In at 2.81 and 2.82 Å and 1 Cd at 2.83 Å", "Te3": "1 In at 2.83 Å and 3 Cd (2 at 2.84 and 1 at 2.89 Å)"}, "lowest_mixture_of_other_formulas": [{"formula": "CdIn2Te4", "space_group": "I-4", "share_of_atoms": 0.636, "formation_energy_eV_per_atom": -0.474, "structure_is_from": "the Materials Project"}, {"formula": "CdTe", "space_group": "F-43m", "share_of_atoms": 0.364, "formation_energy_eV_per_atom": -0.517, "structure_is_from": "the Materials Project"}], "energy_above_that_mixture_meV_per_atom": 8}, "measured": ["Measured on Cd3In2Te6 (phase not stated): band gap 1.16 eV (single crystal).", "Measured on Cd3In2Te6 (phase not stated): band gap 1.3 eV (single crystal).", "Measured on Cd3In2Te6 (phase not stated): optical gap 1.16 eV (optical studies)."], "notes_on_the_results": {"notes": ["Through its 4 Te, Cd1 shares corners with 6 Cd (Cd–Te–Cd 102 to 110°) and 4 In. Through its 4 Te, Cd2 shares corners with 5 Cd (Cd–Te–Cd 102 to 111°) and 5 In. Through its 4 Te, In shares corners with 7 Cd and 2 In (In–Te–In 104°).", "The relaxed crystal is itself among the listed phases, one from Alexandria.", "No moments survive from a start with parallel spins.", "The band gap is direct, at Γ."], "on_the_method": {"known_error": "On compounds with a large volume per atom in our tests, it missed measured formation enthalpies by 0.06 eV per atom and volumes by 1.7% on average. Its competing phases and elements may have used any of our builds. Put on one zero, their energies agreed within 0.13 meV per atom in nine of ten, but about one magnetic run in fifty ended in another state."}}, "run_times": {"relaxation_and_ground_state": ["The learned potential PET-MAD, first guess at the structure, which DFT may not use (11 atoms): 12 s on 4 vCPUs (AMD EPYC).", "r²SCAN+rVV10 single point, 2 runs (11 atoms): 15 s (16 k-points) and 37 s (30 k-points, spin-polarised) on 4 vCPUs (Intel Xeon).", "r²SCAN+rVV10 single point (11 atoms, 108 k-points): 7 s on 16 vCPUs (AMD EPYC).", "r²SCAN+rVV10 relaxation (11 atoms, 30 k-points, 7 steps): 14 s on 16 vCPUs (AMD EPYC).", "r²SCAN+rVV10 single point with band energies (11 atoms, 30 k-points, bands at 74 k-points): 10 s on 16 vCPUs (AMD EPYC).", "r²SCAN+rVV10 single point with band energies (11 atoms, 30 k-points, bands at 5 k-points): 13 s on 4 vCPUs (AMD EPYC).", "r²SCAN+rVV10+SOC single point with band energies, 2 runs (11 atoms, 16 k-points): 9 s (bands at 10 k-points) and 16 s (with a search for the band edges over many further k-points) on 16 vCPUs.", "Together these used 20 vCPU-minutes."]}}